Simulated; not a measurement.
{"property": "binding energies and charge levels of a defect pair", "host": "crystalline InGaZnO₄, with Ga and Zn ordered in rows", "formula": "InGaZnO4", "space_group": "P2/m", "defect": "Ga on a site of Zn next to Zn on a site of Ga", "symbol": "Ga_Zn–Zn_Ga", "method": "The defects' values and the gaps are calculated by DFT, and not measured. The main ones are the hybrid HSE06's, with PBE0's and r²SCAN's beside them where those were obtained. The program is the DFT code, a plane-wave PAW code, at 420 eV, with one mean-value k-point in each supercell. In every functional the cell is held at r²SCAN's lattice, and the host's sites and the distances between them are r²SCAN's. At each charge r²SCAN relaxed many starts in the small cell (sites, bonds made or broken, spins and random moves), and the best of those in the main cell. HSE06 then relaxed the best few at the charges that might be stable, with further starts where a carrier might settle on one atom. PBE0, whose gap is wider, relaxed HSE06's lowest states again. Charged cells have Kumagai and Oba's correction (Phys. Rev. B 89, 195205), by our own code, with the static permittivity. Band edges are the perfect crystal's in the same functional, a hybrid's from a coarse mesh plus r²SCAN's change to a fine one, and they aren't shifted to the measured gap. As a check of the size, r²SCAN's lowest structures were relaxed again in the large cell. There is no spin–orbit coupling, dispersion term or vibrational energy. Each run's spin is collinear and fixed. Open shells with no net spin were tried only on dangling bonds in a covalent crystal, or where some moments had turned over by themselves. Holes on separate anions were mostly tried only with parallel spins, so their net spin is undecided.", "known_error": "Against 60 measured levels of pairs, most of them in Si and none a deep one in an oxide, this method's HSE06 missed by 0.09 eV on average and by at most 0.42, so close levels or spins may be in the wrong order, and 14 of the 60 came out metastable or at or beyond a band's edge. Against 18 measured binding energies HSE06 missed by 0.21 eV on average and by at most 0.74, nearly always binding too strongly. Other functionals' values weren't checked against measurements. Levels in wide-gap oxides and nitrides are probably less sure, since they move with the share of exact exchange. The large cell moved about 95% of r²SCAN's levels and bindings by 0.09 eV or less, though it tends to move a layered host's further. Searching 61 defects again, with three times the random moves, found a lower state in HSE06 for 5 of them, by 0.2 to 0.5 eV, and at 7 of 183 stable charges.", "definitions": "The two parts are nearest neighbours of their kinds of site, and an interstitial lies beside its partner or on an atom beside it. A binding energy is the separate parts' energy less the pair's, so it's positive where they attract. At a fixed charge the parts share it in the cheapest way that their counted states allow, which may leave a hole (h⁺) or an electron (e⁻) to the crystal. At a given Fermi level each has its own stable charge, and electrons come and go at that level. A neutral defect is the lowest of its neutral state and its charged ones with their carriers given to the crystal, at the band's edge or self-trapped. Each charge has the lowest sites, shape and spin that were found for it, so a level may join states on unlike sites. Levels are thermodynamic. Stable charges, structures and unlabelled values are HSE06's. A level at or just beyond an edge is of a localised state, and may lie inside the real gap, above all where HSE06's is too narrow. Another functional's values are for the same charges, from its own valence band, and may lie outside its own gap. They're left out where no such state was obtained in it, or its lowest isn't counted. A state isn't counted if a carrier has over 30% of its weight spread on the far half of the atoms, so shallow, hydrogen-like levels are missing, and such a donor or acceptor shows as charged across the gap. Nor is one in which the host breaks down at an extreme charge, by joining its anions with more holes than the parts bring or by further atoms leaving their sites, though most that have a milder charge's shape do count, as do most pairs with v_O at +2. Such states weren't searched in full. A state's energy is its cell's less the perfect cell's, with its electrons exchanged at the valence band's top and no reservoir for its atoms. Its nearest atoms are in Å from its middle. An atom's moment is the spin in its share of the cell, which can be a neighbour's dangling bond's. A small v is a vacancy.", "notes_with_values_in_HSE06_unless_they_name_another_method": [], "band_gap_eV": {"HSE06": 2.98, "PBE0": 3.68, "r2SCAN": 1.78}, "binding_energies": {"at_fixed_charge": [{"reaction": "Ga_Zn(+1) + Zn_Ga(0) → Ga_Zn–Zn_Ga(+1)", "binding_eV": {"HSE06": 0.1, "PBE0": 0.1}}, {"reaction": "Ga_Zn(+1) + Zn_Ga(-1) → Ga_Zn–Zn_Ga(0)", "binding_eV": {"HSE06": 0.52, "PBE0": 0.52, "r2SCAN": 0.51, "r2SCAN_in_the_large_cell": 0.51}}], "by_fermi_level_in_HSE06": [{"fermi_level": "the valence band's top", "reaction": "Ga_Zn(+1) + Zn_Ga(+1) + e⁻ → Ga_Zn–Zn_Ga(+1)", "binding_eV": {"HSE06": 0.05}}, {"fermi_level": "mid-gap", "reaction": "Ga_Zn(+1) + Zn_Ga(-1) → Ga_Zn–Zn_Ga(0)", "binding_eV": {"HSE06": 0.52}}, {"fermi_level": "the conduction band's bottom", "reaction": "Ga_Zn(+1) + Zn_Ga(-1) → Ga_Zn–Zn_Ga(0)", "binding_eV": {"HSE06": 0.52}}], "between_neutral_defects_in_HSE06": {"binding_eV": {"HSE06": 2.89}, "with_their_carriers_in_the_crystal": ["Ga_Zn(+1)"]}}, "stable_charges_in_HSE06": [1, 0], "charge_transition_levels": [{"transition": "(+1/0)", "above_valence_band_eV": {"HSE06": 0.19, "PBE0": 0.58}, "below_conduction_band_in_HSE06_eV": 2.79}], "parts_alone": {"Ga_Zn": {"stable_charges_in_HSE06": [1], "charge_transition_levels": []}, "Zn_Ga": {"stable_charges_in_HSE06": [1, 0, -1], "charge_transition_levels": [{"transition": "(+1/0)", "above_valence_band_eV": {"HSE06": 0.05, "PBE0": 0.43, "r2SCAN": -0.11}, "below_conduction_band_in_HSE06_eV": 2.93}, {"transition": "(0/-1)", "above_valence_band_eV": {"HSE06": 0.61, "PBE0": 1.0, "r2SCAN": 0.21, "r2SCAN_in_the_large_cell": 0.2}, "below_conduction_band_in_HSE06_eV": 2.37}]}}, "states": [{"method": "HSE06", "charge": 2, "stable_for_fermi_levels_eV": null, "net_spin_μB": 2, "structure": "One Zn lies on a 5-fold site of Ga, with 5 O at 1.94 to 2.46 Å. One Ga lies on a 5-fold site of Zn, with 5 O at 1.86 to 2.32 Å. Those two atoms are 3.31 Å apart. Its largest moments, in μB, are 0.80 on O, 0.70 on O and 0.16 on O.", "energy_eV": {"HSE06": 0.03}, "of_which_Kumagai_Oba_correction_eV": 0.493}, {"method": "HSE06", "charge": 1, "stable_for_fermi_levels_eV": [0.0, 0.19], "net_spin_μB": 1, "structure": "One Zn lies on a 5-fold site of Ga, with 5 O at 1.93 to 2.50 Å. One Ga lies on a 5-fold site of Zn, with 5 O at 1.86 to 2.32 Å. Those two atoms are 3.31 Å apart. Its largest moments, in μB, are 0.75 on O and 0.11 on O.", "energy_eV": {"HSE06": -0.107}, "of_which_Kumagai_Oba_correction_eV": 0.135, "nearest_atoms": ["Zn -1.66 0.01 -0.03", "Ga 1.66 -0.01 0.03", "O 3.28 -0.88 0.33", "O 1.69 1.83 0.33", "O 0.09 -0.98 0.39", "O 1.60 -0.03 -1.87", "O -1.66 -0.02 -1.96", "O -3.27 -0.94 0.57", "O -1.72 1.92 0.45", "O 1.75 0.05 2.35", "O -1.72 -0.07 2.47"], "next_state_found": {"method": "HSE06", "higher_by_eV": {"HSE06": 0.04}, "net_spin_μB": 1, "structure": "One Zn lies on a 5-fold site of Ga, with 5 O at 1.95 to 2.39 Å. One Ga lies on a 5-fold site of Zn, with 5 O at 1.87 to 2.11 Å. Those two atoms are 3.19 Å apart. Its largest moments, in μB, are 0.85 on O."}}, {"method": "HSE06", "charge": 0, "stable_for_fermi_levels_eV": [0.19, 2.98], "net_spin_μB": 0, "structure": "One Zn lies on a 5-fold site of Ga, with 5 O at 1.97 to 2.45 Å. One Ga lies on a 5-fold site of Zn, with 5 O at 1.86 to 2.10 Å. Those two atoms are 3.21 Å apart.", "energy_eV": {"HSE06": 0.086}, "of_which_Kumagai_Oba_correction_eV": 0, "nearest_atoms": ["Zn 0.00 0.96 1.29", "Ga 0.00 -0.96 -1.29", "O 0.04 0.89 -1.16", "O 1.64 -1.86 -1.14", "O -1.66 -1.91 -1.14", "O -0.05 -1.00 -3.23", "O 1.65 1.91 0.79", "O 0.00 0.94 3.27", "O -1.67 1.98 0.91", "O 0.06 -1.03 0.81"], "next_state_found": {"method": "HSE06", "higher_by_eV": {"HSE06": 0.06}, "net_spin_μB": 0, "structure": "One Ga lies on a 5-fold site of Zn, with 5 O at 1.86 to 2.31 Å. One Zn lies on a 5-fold site of Ga, with 5 O at 1.98 to 2.27 Å. Those two atoms are 3.35 Å apart."}}], "search": {"charges_tried": [-2, -1, 0, 1, 2], "r2SCAN_relaxations_in_the_small_cell": 184, "r2SCAN_relaxations_in_the_main_cell": 13, "HSE06_relaxations": 12}, "host_crystal": {"lattice": "relaxed in r²SCAN", "primitive_cell_Å": ["6.6339 0.0247 0.0277", "-1.6478 2.8541 0.0000", "1.6985 0.9806 8.6079"], "atoms_Å": ["Ga 1.6543 2.8578 0.0470", "In 1.6927 2.8800 5.5759", "Ga 0.0327 1.9216 2.4968", "O 1.6350 2.8467 2.2002", "O 0.0520 1.9327 0.3436", "O 6.6606 1.9428 4.4664", "O 5.0066 0.9878 6.7130", "Zn 1.6929 0.9774 8.5639", "In 5.0097 2.8923 5.5897", "Zn 3.3403 1.9285 2.5878", "O 5.0529 2.9173 2.3209", "O 3.2680 1.8868 0.2505", "O 3.3670 1.9440 4.5695", "O 1.6662 0.9620 6.5822"], "static_permittivity_in_r2SCAN_xx_yy_zz": [9.2, 9.1, 17.2], "supercells": {"small": {"atoms": 84, "nearest_image_Å": 9.9}, "main": {"atoms": 168, "nearest_image_Å": 13.2, "matrix": [[-2, -3, 1], [0, 3, -1], [-1, -3, -1]], "k_point": [0.147, 0.187, -0.292]}, "large": {"atoms": 336, "nearest_image_Å": 17.3}}}, "run_times": ["search of many r²SCAN relaxations, four at a time, in the small cell, 8 runs (84 atoms): 394 to 995 s each on 16 vCPUs (AMD EPYC).", "r²SCAN relaxation, in the main cell, 14 runs: 82 to 253 s each on 8 vCPUs (AMD EPYC).", "HSE06 band edges, in the primitive cell (14 atoms): 20 s on 32 vCPUs (AMD EPYC).", "r²SCAN band edges, in the primitive cell, 2 runs (14 atoms): 8 to 75 s each on 32 vCPUs (AMD EPYC).", "HSE06 relaxation, in the main cell, 13 runs: 7 to 27 s each on one H100.", "r²SCAN relaxation, in the large cell: 64 s on 32 vCPUs (AMD EPYC).", "r²SCAN relaxation, in the large cell, 2 runs: 6 to 10 s each on one H100.", "PBE0 relaxation, in the main cell, 4 runs: 6 to 17 s each on one H100.", "PBE0 band edges, in the primitive cell (14 atoms): 19 s on 32 vCPUs (AMD EPYC)."]}